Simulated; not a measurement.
{"formula": "Zr2Ni", "space_group": "I4/mcm", "property": "the elastic constants, and the bulk, shear and Young's moduli", "method": {"name": "small strains, starting from the crystal as relaxed in revPBE+D3", "program": "our DFT code", "run_in": "revPBE+D3", "as_run": ["Our DFT code strained the relaxed crystal, in revPBE+D3."], "in_general": "The cell is strained slightly along each independent direction, its atoms are relaxed, and the elastic constants are read from the stresses, in the ground state's own method and magnetic order. The moduli are Hill's means for a dense polycrystal at 0 K. They say how a perfect crystal gives at first, and nothing of when it yields or breaks. Our DFT code, VASP or ABINIT gives the forces and stresses, and our own scripts fit the constants to them. Outside our DFT code they also relax the atoms, and they correct VASP's stress for its cutoff."}, "notes": ["Our DFT code strained the relaxed crystal, in revPBE+D3."], "structure": {"cell": {"a": 6.402, "c": 5.108}, "sites": [["Zr", "8h", 0.1616, 0.6616, 0], ["Ni", "4a", 0, 0, 0.25]], "relaxed_in": "revPBE+D3", "starting_structure": "a measured one from the Crystallography Open Database"}, "values": {"bulk_modulus_in_GPa": 130, "shear_modulus_in_GPa": 27, "Young's_modulus_in_GPa": 75}, "notes_on_the_results": {"notes": ["Elastic constants in GPa (atoms relaxed under strains of about 2%, x along a and y in the plane of a and b): C₁₁ = 181, C₁₂ = 131, C₁₃ = 93.0, C₃₃ = 181, C₄₄ = 31.1, C₆₆ = 11.5.", "A polycrystal, by Hill's mean: bulk modulus 130 GPa, shear modulus 26.8 GPa, Young's modulus 75.1 GPa, Poisson's ratio 0.40."]}, "run_times": {"this_calculation": ["Our DFT code, revPBE+D3 relaxation in a fixed cell for the elastic constants, 4 runs (6 atoms, 13×13×13 k-mesh): from 29 s to 51 s (both of those: 4 steps) on 16 vCPUs, summing to 2.6 min."]}}